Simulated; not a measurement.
{"material": "amorphous Ti₇₃Al₂₇ oxide", "family": "amorphous high-κ oxides", "design": {"base": "Ti", "second": "Al", "second_percent": 27, "third": null, "third_percent": 0, "fourth": null, "fourth_percent": 0, "nitrogen": 0}, "nominal_atomic_percent": {"Al": 9.42, "O": 65.1, "Ti": 25.48}, "method": "One cell of this glass, which learned potentials quenched from the melt and DFT then relaxed. One cell's values scatter about the glass's. Springs kept the hot anions from pairing. So fast a quench leaves more disorder than a real glass has, and the composition may really crystallise or unmix. VASP then calculated the cells in r²SCAN+rVV10 at one k-point, without spin. A learned potential proposes how the ions follow a strain or a field, and directions in which it slides are pinned. That can leave one cell's modulus a fifth too high. The moduli are Voigt's averages, an upper bound. Neighbours are counted within 1.32 times the cation's usual distance to its three nearest anions, and their means are over the cations. The mean bond length averages each kind of bond's median. The formation energy is from the elements' crystals and molecules, with no correction. The electrons' responses are plain r²SCAN's. The spectrum is of independent electrons on a finer mesh, with the empty bands raised by HSE06's shift. Tauc's line is fitted where α is 30,000 to 200,000 per cm, and no gap is given where it ends well below the cells' lowest transitions. The index is at 633 nm, from ε∞ in a finite field, with that spectrum's dispersion.", "check_against_measurements": {"summary": "Against measurements on dense films and bulk glasses of oxides and oxynitrides, this method's mean error, and its root-mean-square error in a change, were: density 1% low and 5% (45 cases); Young's modulus 18% low and 21% (29 cases); index 1% high and 3% (34 cases); dielectric constant κ 3% low and 37% (76 cases); Tauc gap 13% low and 23% (31 cases, and 1 with no value). Over amorphous materials of all sorts, they were 1% high and 2% for 50 bond lengths, and 1% high and 13% for 53 coordination numbers. No formation energy or thermal conductivity was compared.", "properties": {"density": {"bar": "met", "least_change_taken_as_resolved": "12%"}, "Young's modulus": {"bar": "missed, with an error in a change of 21% (23% among films), against a bar of 11% and 64% for predicting no change", "least_change_taken_as_resolved": "26%"}, "refractive index": {"bar": "missed, with an error in a change of 4.1% among films, against a bar of 3.5% and 19% for predicting no change", "least_change_taken_as_resolved": "7%"}, "dielectric constant κ": {"bar": "missed, with an error in a change of 37% (45% among films), against a bar of 15% and 90% for predicting no change", "least_change_taken_as_resolved": "57%"}, "Tauc gap": {"bar": "missed, with an error in a change of 23%, against a bar of 9% and 39% for predicting no change", "least_change_taken_as_resolved": "26%"}, "mean bond length": {"bar": "missed, with an error in a change of 2.7% among films, against a bar of 2% and 22% for predicting no change", "least_change_taken_as_resolved": "4%"}, "mean coordination number": {"bar": "missed, with an error in a change of 13% (15% among films), against a bar of 10% and 69% for predicting no change", "least_change_taken_as_resolved": "17%"}}}, "atoms_in_the_cell": {"Al": 10, "O": 65, "Ti": 25}, "density_g_per_cm3": 3.711, "youngs_modulus_gpa": 114.807, "mean_coordination": 5.257, "mean_bond_length_angstrom": 1.899, "formation_energy_ev_per_atom": -3.253, "bulk_modulus_gpa": 91.951, "shear_modulus_gpa": 44.433, "failures": [], "structure_from_the_learned_potential": {"cubic_cell_side_angstrom": 10.393, "positions_angstrom": {"Al": [[5.372, 3.612, 7.813], [6.05, 0.894, 8.419], [1.431, 9.803, 2.907], [1.267, 4.628, 6.09], [6.861, 7.27, 3.745], [6.644, 3.651, 10.367], [6.845, 1.253, 4.958], [5.612, 9.666, 3.681], [10.339, 3.572, 9.552], [10.188, 6.186, 10.053]], "O": [[1.501, 6.661, 10.073], [9.0, 9.151, 5.328], [0.381, 8.389, 7.336], [9.463, 7.064, 1.068], [5.373, 4.205, 6.121], [7.959, 2.583, 0.528], [9.744, 4.627, 0.488], [5.461, 3.093, 1.193], [2.235, 9.374, 9.302], [1.925, 0.292, 1.432], [8.536, 4.061, 3.359], [6.019, 8.297, 2.559], [5.576, 9.877, 7.32], [8.141, 6.886, 6.553], [2.915, 9.355, 3.809], [7.707, 9.855, 0.692], [6.09, 2.57, 9.046], [2.994, 5.574, 1.856], [2.083, 0.787, 7.525], [0.812, 7.638, 4.667], [0.287, 5.146, 8.608], [8.813, 6.689, 9.022], [9.287, 1.278, 2.338], [8.698, 1.692, 4.893], [6.515, 7.809, 10.25], [6.272, 8.385, 5.011], [1.762, 3.597, 9.833], [3.03, 2.628, 2.142], [10.218, 5.671, 6.177], [8.02, 4.144, 6.249], [2.328, 5.829, 7.102], [5.16, 0.45, 4.943], [7.133, 5.138, 1.041], [0.576, 5.576, 2.84], [1.518, 3.197, 7.172], [0.471, 3.205, 5.015], [3.979, 6.931, 4.689], [2.388, 4.848, 4.739], [4.007, 8.57, 0.88], [0.761, 3.116, 2.287], [6.306, 2.645, 3.991], [7.284, 10.383, 3.738], [5.151, 0.379, 2.229], [7.823, 8.91, 8.119], [10.087, 9.236, 2.788], [3.872, 6.302, 9.739], [1.636, 8.007, 2.034], [2.856, 1.534, 5.274], [5.491, 7.116, 7.598], [6.337, 4.888, 8.92], [10.116, 0.832, 7.143], [3.753, 4.051, 8.388], [4.244, 4.06, 3.498], [6.892, 1.585, 6.701], [0.645, 0.623, 4.244], [0.06, 1.853, 10.209], [4.412, 1.778, 7.553], [7.968, 0.95, 8.868], [5.204, 10.369, 9.876], [6.238, 5.667, 4.168], [9.025, 3.43, 8.337], [3.158, 9.083, 6.441], [8.536, 6.833, 3.365], [3.068, 1.555, 10.025], [9.908, 9.58, 9.68]], "Ti": [[8.938, 5.352, 7.439], [5.605, 6.522, 9.272], [0.006, 7.251, 2.807], [4.88, 2.351, 2.578], [2.762, 2.433, 8.378], [2.244, 4.328, 2.919], [3.304, 10.109, 0.057], [2.792, 7.107, 0.94], [3.9, 0.372, 6.329], [7.08, 4.163, 4.746], [4.313, 5.15, 4.9], [6.539, 8.382, 6.848], [1.178, 1.599, 5.847], [8.648, 5.322, 1.84], [9.773, 2.668, 3.555], [5.947, 9.368, 0.922], [8.577, 1.853, 7.443], [2.658, 8.091, 5.037], [8.8, 1.099, 0.449], [1.717, 2.094, 0.923], [2.367, 5.368, 8.785], [0.682, 9.867, 8.292], [9.122, 10.325, 3.899], [8.377, 8.433, 9.693], [9.798, 7.687, 5.973]]}}, "structure_relaxed_by_dft": {"cubic_cell_side_angstrom": 10.39, "positions_angstrom": {"Al": [[5.369, 3.653, 7.831], [6.028, 0.902, 8.433], [1.433, 9.81, 2.924], [1.273, 4.622, 6.061], [6.855, 7.26, 3.735], [6.625, 3.658, 10.375], [6.84, 1.268, 4.966], [5.61, 9.668, 3.69], [10.31, 3.556, 9.535], [10.168, 6.172, 10.025]], "O": [[1.476, 6.641, 10.056], [8.993, 9.159, 5.356], [0.418, 8.378, 7.327], [9.453, 7.071, 1.035], [5.299, 4.215, 6.147], [7.941, 2.589, 0.542], [9.713, 4.626, 0.462], [5.433, 3.078, 1.182], [2.252, 9.343, 9.343], [1.922, 0.302, 1.448], [8.587, 4.05, 3.335], [6.025, 8.302, 2.56], [5.582, 9.865, 7.335], [8.139, 6.891, 6.526], [2.891, 9.359, 3.861], [7.715, 9.834, 0.708], [6.109, 2.59, 9.029], [3.049, 5.603, 1.823], [2.089, 0.78, 7.564], [0.81, 7.638, 4.662], [0.273, 5.129, 8.582], [8.797, 6.68, 8.999], [9.285, 1.263, 2.333], [8.688, 1.7, 4.887], [6.511, 7.81, 10.238], [6.286, 8.385, 5.0], [1.736, 3.579, 9.829], [3.012, 2.641, 2.133], [10.208, 5.661, 6.15], [7.955, 4.203, 6.222], [2.317, 5.829, 7.08], [5.157, 0.459, 4.949], [7.105, 5.128, 1.071], [0.621, 5.607, 2.798], [1.542, 3.201, 7.162], [0.484, 3.207, 5.019], [3.989, 6.937, 4.715], [2.391, 4.862, 4.712], [4.022, 8.563, 0.884], [0.755, 3.144, 2.273], [6.303, 2.651, 3.983], [7.278, 0.007, 3.739], [5.129, 0.372, 2.234], [7.849, 8.902, 8.101], [10.096, 9.237, 2.828], [3.84, 6.342, 9.68], [1.641, 8.032, 2.021], [2.852, 1.507, 5.317], [5.505, 7.1, 7.544], [6.315, 4.913, 8.942], [10.13, 0.797, 7.167], [3.747, 4.041, 8.427], [4.248, 4.051, 3.483], [6.909, 1.558, 6.716], [0.628, 0.684, 4.219], [0.037, 1.847, 10.21], [4.411, 1.755, 7.574], [7.945, 0.906, 8.915], [5.205, 10.381, 9.893], [6.236, 5.659, 4.151], [9.02, 3.395, 8.296], [3.156, 9.05, 6.488], [8.523, 6.806, 3.329], [3.065, 1.55, 10.039], [9.923, 9.546, 9.685]], "Ti": [[8.92, 5.353, 7.403], [5.579, 6.559, 9.237], [0.015, 7.274, 2.759], [4.857, 2.352, 2.584], [2.772, 2.417, 8.395], [2.268, 4.362, 2.889], [3.305, 10.11, 0.1], [2.785, 7.118, 0.896], [3.914, 0.325, 6.357], [7.15, 4.168, 4.647], [4.331, 5.147, 4.9], [6.566, 8.378, 6.837], [1.179, 1.612, 5.881], [8.636, 5.331, 1.829], [9.833, 2.635, 3.54], [5.95, 9.364, 0.929], [8.573, 1.779, 7.488], [2.65, 8.068, 5.069], [8.776, 1.095, 0.473], [1.702, 2.104, 0.913], [2.343, 5.358, 8.76], [0.713, 9.843, 8.319], [9.106, 10.33, 3.93], [8.375, 8.417, 9.686], [9.814, 7.689, 5.975]]}}, "run_times": ["melt and quench on the learned potential PET-MAD-S 1.6 (with VASP's single points, to correct its pressure), 6 runs (98 to 103 atoms): 7,047 to 8,374 s each on 4 vCPUs (AMD EPYC).", "r²SCAN+rVV10 relaxation in VASP, 6 runs (98 to 103 atoms): 592 to 7,464 s each on 16 vCPUs (AMD EPYC, Intel Xeon).", "r²SCAN response to a field in VASP, 4 runs (98 to 103 atoms): 1,098 to 1,716 s each on 16 vCPUs (AMD EPYC).", "r²SCAN+rVV10 force constants in VASP, 4 runs (98 to 103 atoms): 522 to 2,544 s each on 16 vCPUs (AMD EPYC, Intel Xeon).", "r²SCAN+rVV10 elastic constants in VASP, 5 runs (98 to 103 atoms): 2,195 to 3,180 s each on 16 vCPUs (AMD EPYC).", "HSE06 levels in VASP, 4 runs (98 to 103 atoms): 186 to 280 s each on 16 vCPUs (AMD EPYC).", "r²SCAN optical spectrum in VASP, 4 runs (98 to 103 atoms): 515 to 836 s each on 16 vCPUs (AMD EPYC)."]}